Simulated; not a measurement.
{"formula": "WMo3", "space_group": "Fm-3m", "property": "surface energy and work function", "of": {"face": "(1 0 0)", "terminations": ["2 Mo, with WMo at 1.58 Å beneath it as cut", "WMo, with 2 Mo at 1.58 Å beneath it as cut"]}, "method": {"name": "r²SCAN on a slab", "program": "dft", "known_error": "In our r²SCAN tests, work functions were 0.2 eV too low on average and up to 0.7 (37 faces of 16 crystals), and five elements' mean surface energies within 21% of measurement; compounds' are untested."}, "notes": ["The surface stress is rough: in our test on one face of a metal, it went from 0.8 to 1.9 N/m with the mesh and the thickness.", "The cut breaks 30.1 Mo–Mo (2.73 to 3.16 Å) and 30.1 W–Mo (2.73 to 3.16 Å) bonds per nm², for the two new faces together.", "The slab's two sides differ, so its energy and stress are their means, and any pair of numbers is in the order of the terminations.", "The slab is bare and stoichiometric. A learned potential (PET-OMat) chose its cut and starting positions, from which r²SCAN relaxed it, with its middle held. A reconstruction may have been missed, and no other thickness was tried.", "The values leave out spin–orbit coupling."], "values": {"mean_surface_energy_J_per_m2": 3.74, "work_function_eV": [3.79, 3.92], "mean_tensile_surface_stress_averaged_over_directions_N_per_m": 2.5, "outer_atoms_move_out_from_slab_middle_A": [{"Mo": -0.17}, {"W": -0.18, "Mo": -0.17}]}, "structure": {"cell": {"a": 6.311}, "sites": [["W", "4a", 0, 0, 0], ["Mo", "4b", 0.5, 0.5, 0.5], ["Mo", "8c", 0.25, 0.25, 0.25]], "relaxed_in": "r²SCAN", "starting_structure": "a calculated one from the Open Quantum Materials Database", "slab": {"atoms": 20, "thickness_A": 15.8, "surface_cell": {"a": 4.46, "b": 4.46, "gamma": 90.0}}}, "ground_state": {"method": "r²SCAN", "program": "dft", "energy_above_hull_meV_per_atom": 1, "magnetic_order": "none"}, "notes_on_the_results": {"notes": ["Another cut of this face gives 3.75 J/m²."]}, "run_times": {"this_property": ["The learned potential PET-OMat, first guess at the structure, which DFT may not use (4 atoms): 7 s on 4 vCPUs (AMD EPYC).", "The learned potential PET-OMat, screening and relaxations of candidate slabs, 3 runs (at most 112 atoms): from 24 s (1 face) to 89 s (8 faces) on 16 vCPUs (AMD EPYC), summing to 2.4 min.", "r²SCAN relaxation in a fixed cell, 5 runs (cell with vacuum): from 85 s (16 atoms, 81 k-points, 5 steps) to 8.6 min (40 atoms, 45 k-points, 5 steps) on 16 vCPUs, summing to 20 min.", "r²SCAN single point, 7 runs: from 18 s (16 atoms, 169 k-points, cell with vacuum) to 2.6 min (40 atoms, 91 k-points, cell with vacuum) on 16 vCPUs, summing to 8.5 min.", "r²SCAN single point, 3 runs (4 atoms): from 56 s (3,042 k-points) to 1.8 min (3,510 k-points) on 4 vCPUs, summing to 3.8 min.", "Together these used 8.6 vCPU-hours.", "These runs were for 5 cuts of its faces together."]}}